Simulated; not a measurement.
{"formula": "Zr4As3", "space_group": "I-43d", "property": "Bader charges", "method": {"name": "r²SCAN, with Bader's analysis of the density", "program": "our DFT code", "known_error": "In our tests on over 100 crystals, our DFT code's and VASP's mean charges of an element differed by 0.01 e in the median, and by about 0.3 e at most, in perchlorates, where our DFT code's match a calculation with all the electrons."}, "notes": ["A Bader charge is not an oxidation state: in a salt it's usually smaller, and in an alloy it also counts how the atoms share the space.", "Our own script averages the atoms' charges, and gives any maximum of the density on a bond between two like atoms of a non-metal or metalloid to those atoms.", "Electrons between the atoms, as in an electride, count as an atom's unless the density has a maximum there."], "values": {"mean_charges_e": {"Zr": 1.31, "As": -1.75}, "mean_basin_volumes_Å3": {"Zr": 15.6, "As": 24.5}}, "structure": {"cell": {"a": 8.162}, "sites": [["Zr", "16c", 0.0693, 0.0693, 0.0693], ["As", "12a", 0.375, 0, 0.25]], "relaxed_in": "r²SCAN", "starting_structure": "a calculated one, made by putting other elements into a structure from the Materials Project or the Crystallography Open Database and relaxing it with the learned potential PET-OMat"}, "ground_state": {"method": "r²SCAN", "program": "our DFT code", "energy_above_hull_meV_per_atom": 62, "magnetic_order": "none"}, "run_times": {"this_property": ["Our DFT code, r²SCAN single point with Bader charges (14 atoms, 7×7×7 k-mesh): 50 s on 4 vCPUs (Intel Xeon)."]}}